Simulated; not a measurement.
{"formula": "CrO2", "space_group": "P4_2/mnm", "property": "plasma frequency and Fermi velocity", "method": {"name": "r²SCAN+U (U = 1 eV on Cr)", "program": "The DFT code and BoltzTraP2 26.3.1", "known_error": "In our tests on 28 metals, its plasma frequencies missed the measured ones by 13% in the median and were mostly too high, most of all in the magnets Fe and FeSn, at 1.7 and 2.6 times the measured."}, "notes": ["BoltzTraP2 interpolated the bands from 5566 irreducible k-points. The sums over the Fermi surface are at 300 K, without spin–orbit coupling. The plasma frequency is Drude's, unscreened. All electrons are taken to have one mean free path λ, which isn't calculated. Correlations that make electrons heavier are left out.", "These figures depend on the U, and this method can leave a real Mott insulator metallic.", "These are the figures of the magnetic order that is given, and can change much with that order.", "The remaining notes are on the crystal's structure and ground state.", "r²SCAN+U can choose the wrong magnetic order, or give one to a crystal that really has none."], "caution": "The crystal's structure or ground state is in some doubt; see the notes after the results.", "values": {"plasma_frequency_eV": 2.07, "rms_fermi_velocity_1e5_m_per_s": 3.35, "resistivity_times_mean_free_path_1e-16_ohm_m2": 39.2, "lowest_plasma_frequency_eV": 1.81, "highest_plasma_frequency_eV": 2.18, "resistivity_times_mean_free_path_along_best_axis_1e-16_ohm_m2": 35.8, "resistivity_times_mean_free_path_along_worst_axis_1e-16_ohm_m2": 48.6, "spin_polarisation_of_current_percent": 100}, "measured": ["Measured on CrO2 (rutile, P42/mnm): plasma energy 2 eV (film, approximate, decoupled (unscreened) plasma energy, optical reflectivity)."], "structure": {"cell": {"a": 4.41, "c": 2.925}, "sites": [["Cr", "2a", 0, 0, 0], ["O", "4f", 0.3025, 0.3025, 0]], "relaxed_in": "r²SCAN+U (U = 1 eV on Cr)", "starting_structure": "a calculated one from the Open Quantum Materials Database"}, "ground_state": {"method": "r²SCAN+U", "program": "dft", "energy_above_hull_meV_per_atom": 0, "magnetic_order": "ferromagnetic"}, "notes_on_the_results": {"notes": ["The plasma frequency is 2.18 eV in the ab plane and 1.81 along c, with a root mean square of 2.07.", "The resistivity times λ is 35.8 × 10⁻¹⁶ Ω m² in the ab plane and 48.6 along c, with a harmonic mean of 39.2.", "The mean plasma frequency is 2.07 eV for the majority spin and 0.00 eV for the minority spin, which add in squares. In these sums the two spins have 0.14 and 0.00 states per eV and atom. With one relaxation time, the current's spin polarisation is 100%, in favour of the majority spin.", "The remaining notes are on the crystal's structure and ground state.", "The crystal's relaxation began in space group Pnnm with 6 atoms in the primitive cell, and ended within 0.03 Å of the higher symmetry of space group P4_2/mnm.", "The crystal comes out as a metal with its U, which suits insulators: a U favours moments, and an order of charges or orbitals that would open a gap can be missed."]}, "run_times": {"this_property": ["r²SCAN+U single point with band energies (6 atoms, 1,536 k-points, bands at 135 k-points, spin-polarised): 19 s on 4 vCPUs (Intel Xeon).", "r²SCAN+U single point with band energies, 13 runs (6 atoms, 1,536 k-points, spin-polarised): from 8 s (bands at 330 k-points) to 21 s (bands at 1,056 k-points) on 16 vCPUs, summing to 2.6 min.", "BoltzTraP2, band interpolation and Boltzmann transport, 4 runs (6 atoms, 4 bands): from 3 s (135 irreducible k-points) to 28 s (2,112 irreducible k-points) on 4 vCPUs (Intel Xeon), summing to 41 s.", "BoltzTraP2, band interpolation and Boltzmann transport (6 atoms, 4 bands, 5,566 irreducible k-points): 2.2 min on 32 vCPUs (Intel Xeon).", "Together these used 1.9 vCPU-hours."]}}